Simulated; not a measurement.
{"material": "amorphous Pb₄₆Bi₃₉W₁₅ oxide", "family": "optical oxide films and glasses", "design": {"base": "Pb", "second": "W", "second_percent": 15, "third": "Bi", "third_percent": 39, "fourth": null, "fourth_percent": 0}, "nominal_atomic_percent": {"Bi": 15.63, "O": 59.92, "Pb": 18.44, "W": 6.01}, "method": "One cell of this glass, which learned potentials quenched from the melt and DFT then relaxed. One cell's values scatter about the glass's. Springs kept the hot anions from pairing. So fast a quench leaves more disorder than a real glass has, and the composition may really crystallise or unmix. VASP then calculated the cells in r²SCAN+rVV10 at one k-point, without spin. A cell counts as relaxed if no force is over 0.15 eV/Å. A learned potential proposes how the ions follow a strain or a field, and directions in which it slides are pinned. That can leave one cell's modulus a fifth too high. The moduli are Voigt's averages, an upper bound. Neighbours are counted within 1.32 times the cation's usual distance to its three nearest anions, and their means are over the cations. The mean bond length averages each kind of bond's median. The formation energy is from the elements' crystals and molecules, whose runs had their own cutoff and k-meshes, with no correction. The electrons' responses are plain r²SCAN's. The spectrum is of independent electrons on a finer mesh, with the empty bands raised by HSE06's shift. Tauc's line is fitted where α is 30,000 to 200,000 per cm, and no gap is given where it ends well below the cells' lowest transitions. The index is at 633 nm, from ε∞ in a finite field, with that spectrum's dispersion.", "check_against_measurements": {"summary": "Against measurements on dense films and bulk glasses of oxides and oxynitrides, this method's mean error, and its root-mean-square error in a change, were: density 1% low and 5% (45 cases); Young's modulus 18% low and 21% (29 cases); index 1% high and 3% (34 cases); dielectric constant κ 3% low and 37% (76 cases); Tauc gap 13% low and 23% (31 cases, and 1 with no value). Over amorphous materials of all sorts, they were 1% high and 2% for 50 bond lengths, and 1% high and 13% for 53 coordination numbers. No formation energy or thermal conductivity was compared.", "properties": {"density": {"bar": "met", "least_change_taken_as_resolved": "12%"}, "Young's modulus": {"bar": "missed, with an error in a change of 21% (23% among films), against a bar of 11% and 64% for predicting no change", "least_change_taken_as_resolved": "26%"}, "refractive index": {"bar": "missed, with an error in a change of 4.1% among films, against a bar of 3.5% and 19% for predicting no change", "least_change_taken_as_resolved": "7%"}, "dielectric constant κ": {"bar": "missed, with an error in a change of 37% (45% among films), against a bar of 15% and 90% for predicting no change", "least_change_taken_as_resolved": "57%"}, "Tauc gap": {"bar": "missed, with an error in a change of 23%, against a bar of 9% and 39% for predicting no change", "least_change_taken_as_resolved": "26%"}, "mean bond length": {"bar": "missed, with an error in a change of 2.7% among films, against a bar of 2% and 22% for predicting no change", "least_change_taken_as_resolved": "4%"}, "mean coordination number": {"bar": "missed, with an error in a change of 13% (15% among films), against a bar of 10% and 69% for predicting no change", "least_change_taken_as_resolved": "17%"}}}, "doubts": [], "atoms_in_the_cell": {"Bi": 16, "O": 60, "Pb": 18, "W": 6}, "density_g_per_cm3": 8.402, "youngs_modulus_gpa": 37.431, "mean_coordination": 4.875, "mean_bond_length_angstrom": 2.259, "formation_energy_ev_per_atom": -1.535, "static_dielectric_constant": 22.157, "refractive_index": 2.329, "tauc_gap_ev": 3.032, "bulk_modulus_gpa": 30.562, "shear_modulus_gpa": 14.442, "electronic_dielectric_constant": 4.976, "hse06_gap_between_levels_at_gamma_ev": 3.197, "failures": [], "structure_from_the_learned_potential": {"cubic_cell_side_angstrom": 12.556, "positions_angstrom": {"Bi": [[8.325, 6.12, 4.15], [5.76, 10.002, 11.702], [5.133, 4.269, 4.46], [11.449, 4.583, 4.058], [5.885, 0.681, 11.082], [10.629, 6.758, 6.454], [2.545, 3.316, 11.097], [10.809, 9.857, 8.553], [1.882, 6.759, 4.863], [3.713, 2.125, 1.836], [3.369, 6.37, 8.202], [0.105, 9.252, 1.195], [1.929, 8.159, 10.701], [8.122, 3.549, 10.641], [8.473, 12.423, 8.769], [2.234, 11.771, 11.822]], "O": [[12.353, 5.156, 2.156], [11.856, 11.62, 4.92], [6.716, 12.272, 6.527], [9.364, 6.666, 1.571], [3.257, 3.542, 8.433], [0.52, 8.763, 4.011], [10.618, 6.524, 4.229], [4.761, 0.943, 8.443], [10.314, 9.517, 3.331], [5.298, 6.74, 7.395], [2.053, 9.871, 0.631], [4.275, 12.107, 5.644], [10.268, 3.354, 10.475], [10.804, 2.342, 6.828], [12.526, 10.858, 2.55], [6.719, 11.586, 9.494], [7.736, 3.829, 0.328], [5.292, 9.844, 1.205], [9.382, 4.854, 5.731], [2.771, 7.647, 6.567], [0.528, 3.85, 10.901], [7.929, 1.453, 10.755], [9.823, 3.918, 2.696], [2.275, 0.011, 3.947], [5.933, 3.241, 6.859], [4.857, 4.092, 2.282], [5.458, 1.447, 4.056], [2.988, 12.522, 1.071], [1.389, 6.561, 12.001], [8.493, 7.445, 6.008], [1.962, 12.122, 7.053], [7.309, 3.949, 4.066], [11.141, 9.127, 5.968], [9.716, 11.161, 10.026], [2.817, 4.86, 5.193], [0.231, 5.857, 5.717], [6.744, 11.74, 12.33], [7.909, 0.271, 4.126], [5.021, 2.121, 0.226], [8.412, 9.208, 0.021], [11.756, 1.717, 9.156], [5.877, 11.045, 3.828], [5.77, 6.33, 4.365], [6.668, 9.274, 7.181], [0.872, 1.468, 5.537], [6.427, 6.86, 0.418], [9.349, 10.886, 7.423], [1.841, 1.371, 11.106], [11.528, 4.656, 8.29], [3.391, 2.073, 6.226], [8.853, 3.274, 8.344], [3.76, 7.658, 9.857], [11.754, 10.111, 12.09], [4.15, 11.278, 11.083], [5.686, 3.192, 9.665], [9.824, 8.109, 8.535], [2.341, 3.441, 0.707], [1.022, 6.99, 9.231], [8.693, 6.643, 11.533], [7.35, 8.246, 2.446]], "Pb": [[12.033, 1.939, 11.357], [10.493, 4.844, 0.807], [7.449, 10.487, 2.173], [1.534, 3.629, 6.585], [5.155, 11.096, 7.876], [12.169, 0.29, 6.969], [1.865, 5.599, 1.435], [8.292, 9.839, 5.72], [5.263, 7.651, 2.247], [0.168, 0.456, 3.309], [7.453, 7.435, 8.225], [5.587, 4.461, 0.152], [5.06, 8.129, 5.722], [8.316, 2.894, 5.999], [9.844, 11.177, 12.226], [3.305, 10.731, 2.446], [7.973, 2.611, 2.345], [12.05, 5.858, 10.393]], "W": [[8.181, 7.442, 0.443], [11.693, 9.837, 4.357], [10.687, 3.102, 8.48], [4.842, 2.693, 8.176], [2.711, 0.467, 5.719], [6.274, 0.006, 4.74]]}}, "structure_relaxed_by_dft": {"cubic_cell_side_angstrom": 12.177, "positions_angstrom": {"Bi": [[8.117, 6.071, 3.979], [5.657, 9.575, 11.208], [4.911, 4.491, 4.479], [10.956, 4.16, 4.386], [5.439, 0.705, 11.056], [10.751, 7.182, 6.296], [2.638, 3.455, 10.901], [10.882, 10.003, 9.081], [2.0, 6.613, 4.657], [3.577, 1.751, 2.092], [3.727, 6.094, 7.718], [0.15, 8.402, 0.472], [1.898, 8.25, 9.368], [7.744, 3.455, 10.327], [8.011, 12.03, 8.717], [2.075, 11.358, 11.33]], "O": [[0.029, 4.651, 2.631], [11.113, 11.46, 4.276], [6.375, 11.728, 6.38], [8.984, 5.944, 1.894], [2.842, 3.536, 8.538], [0.603, 8.464, 3.76], [10.259, 6.214, 4.305], [4.641, 0.762, 8.403], [10.109, 9.002, 2.612], [5.594, 6.468, 6.489], [2.025, 9.43, 0.208], [3.959, 11.766, 5.616], [9.883, 3.199, 9.994], [9.994, 2.03, 6.469], [0.161, 10.603, 2.241], [6.369, 10.983, 9.481], [8.027, 3.451, 0.328], [4.945, 9.333, 1.205], [8.629, 4.252, 5.012], [2.998, 7.654, 6.298], [0.585, 3.894, 10.703], [7.452, 1.364, 10.489], [9.944, 3.161, 2.702], [2.156, 0.069, 3.812], [5.476, 3.282, 7.004], [3.545, 3.933, 2.939], [5.253, 1.755, 4.36], [2.879, 12.031, 0.977], [0.948, 7.23, 11.035], [8.557, 7.401, 6.111], [1.51, 11.428, 6.721], [6.635, 4.218, 2.822], [10.818, 9.186, 5.393], [9.327, 11.127, 10.154], [3.005, 4.921, 5.728], [0.382, 5.763, 5.623], [6.41, 11.316, 0.053], [7.43, 0.066, 4.011], [5.221, 2.064, 0.72], [8.269, 9.123, 0.149], [11.533, 1.802, 8.588], [5.08, 11.175, 3.371], [4.668, 6.556, 3.746], [6.506, 9.048, 7.171], [0.677, 1.456, 5.347], [7.399, 6.474, 11.673], [9.24, 10.504, 7.608], [2.146, 1.459, 10.528], [10.855, 4.526, 7.587], [3.02, 1.903, 6.558], [8.289, 3.07, 8.064], [3.923, 7.779, 9.247], [11.351, 9.815, 11.387], [3.964, 10.768, 10.598], [5.106, 2.991, 9.741], [10.66, 7.987, 8.736], [2.127, 2.856, 0.88], [1.437, 6.413, 8.474], [10.142, 7.129, 12.077], [7.146, 7.694, 2.042]], "Pb": [[11.934, 1.878, 10.844], [10.475, 4.463, 0.968], [6.89, 10.248, 2.116], [1.272, 3.692, 6.741], [4.776, 10.574, 7.839], [11.303, 0.012, 6.44], [1.946, 4.95, 1.676], [8.218, 9.784, 5.77], [4.998, 7.142, 1.588], [0.12, 0.678, 2.937], [7.24, 7.129, 7.908], [5.931, 4.263, 0.731], [5.03, 8.276, 5.302], [7.662, 2.514, 5.929], [9.635, 10.94, 0.157], [2.895, 10.187, 2.352], [7.921, 2.292, 2.351], [11.604, 5.958, 9.814]], "W": [[8.472, 7.306, 0.61], [11.419, 9.641, 3.614], [10.18, 2.964, 8.076], [4.36, 2.505, 8.141], [2.307, 0.425, 5.667], [5.767, 0.066, 4.685]]}}, "run_times": ["melt and quench on the learned potential PET-MAD-S 1.6 (with VASP's single points, to correct its pressure), 6 runs (100 to 102 atoms): 5,118 to 7,899 s each on 4 vCPUs (AMD EPYC, Intel Xeon).", "r²SCAN+rVV10 relaxation in VASP, 6 runs (100 to 102 atoms): 3,079 to 7,861 s each on 16 vCPUs (AMD EPYC, Intel Xeon).", "r²SCAN response to a field in VASP, 4 runs (100 to 102 atoms): 3,224 to 8,427 s each on 16 vCPUs (AMD EPYC, Intel Xeon).", "r²SCAN+rVV10 force constants in VASP, 4 runs (100 to 102 atoms): 754 to 860 s each on 16 vCPUs (AMD EPYC).", "r²SCAN+rVV10 elastic constants in VASP, 6 runs (100 to 102 atoms): 1,171 to 2,383 s each on 16 vCPUs (AMD EPYC, Intel Xeon).", "HSE06 levels in VASP, 4 runs (100 to 102 atoms): 343 to 724 s each on 16 vCPUs (AMD EPYC, Intel Xeon).", "r²SCAN optical spectrum in VASP, 4 runs (100 to 102 atoms): 876 to 1,815 s each on 16 vCPUs (AMD EPYC, Intel Xeon).", "a step, with no result, 2 runs: 6,592 to 6,883 s each on 16 vCPUs (AMD EPYC)."]}